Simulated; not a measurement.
{"material": "amorphous SiO₂/largely crystalline HfO₂ with an oxide layer of 50% Al and 50% Po", "family": "dipole layers between amorphous silica and largely crystalline hafnia", "design": {"dopant": "Al", "codopant": "Po", "share": 50}, "added_cations_1e14_per_cm2": {"Al": 3.63, "Po": 3.63}, "method": "Learned potentials made this structure. NEP89 quenched the two films, and PET-MAD relaxed them, and then, with every mass set to 25 u, melted the middle of the stack at 5000 K, held it at 3200 K for 4.5 ps, cooled it to 1400 K in 9 ps and then to 100 K, and relaxed it. r²SCAN at 500 eV (PAW, Γ point, dipole correction) then relaxed it for up to 12 steps, towards 0.12 eV/Å. Atoms tagged 0 stayed where the potentials put them, and those tagged 2 moved as one body. The undoped stacks' and crystalline oxides' values were calculated beforehand in the DFT code, with the same PAW files. A threshold shift is the vacuum step of a blank, which is the same stack with a layer of HfO₂, less this stack's.", "check_against_measurements": "This method missed its check: for six elements, differences between mean shifts were 0.32 V off, where 0.25 was allowed and predicting no change gives 0.44. That supports a large change's direction, and not its size. The other quantities are unchecked. Measured with Al alone, in other stacks: +40 mV for each 10¹⁴/cm² (Suarez-Segovia et al., IEEE Electron Device Letters), and +0.12 V for 0.56 nm of its oxide (Zheng et al., IEEE Transactions on Electron Devices, 2022). No measured shift was compared for Po.", "limits": "There is no silicon channel, gate metal or fixed charge, and the layer was put at the interface by hand. The potentials have no explicit long-range electrostatics. PET-MAD's energies favour large dipoles more than r²SCAN's do, so it probably exaggerates differences between layers. The slab's free faces can set its gap. The melt's height is fixed by an assumed volume for each oxide, which the added thickness mostly repeats.", "note": "This is one small glass. Its step scatters from glass to glass by 0.6 to 1.2 V, depending on the layer, so only the mean of many is a prediction. A state's shares are as the DFT code divides it among the atoms, and another division would give other shares.", "zero_of_the_shifts": "The blank only adds HfO₂ to HfO₂, which should shift nothing, yet its vacuum step lies 0.26 ± 0.05 V from that of the stack with no layer, for an unknown cause. So the zero of these shifts is unsure by about that much, and those from the blank were mostly more negative than the measured ones.", "threshold_shift_of_all_cells_V": {"mean": -0.625, "standard_error": 0.078, "cells": 123, "mean_from_the_stack_with_no_layer": -0.358}, "r2SCAN": {"vacuum_step_hafnia_less_silica_eV": -1.315, "slab_gap_eV": 3.358, "highest_filled_state_shares": {"O": 0.94, "Si": 0.0, "Hf": 0.06, "Po": 0.0, "Al": 0.0}, "lowest_empty_state_shares": {"O": 0.47, "Si": 0.01, "Hf": 0.04, "Po": 0.48, "Al": 0.01}, "threshold_shift_V": -0.63, "largest_force_left_eV_per_angstrom": 0.083, "dopants": {"Al": {"effective_coordination_number": 4.5, "oxygen_bond_angstrom": 1.831, "share_of_its_oxygens_on_Si": 0.0, "share_of_its_oxygens_on_Hf": 0.93}, "Po": {"effective_coordination_number": 3.62, "oxygen_bond_angstrom": 2.071, "share_of_its_oxygens_on_Si": 0.33, "share_of_its_oxygens_on_Hf": 0.67}}, "Si_O_Si_bridges": 45, "oxygens_on_one_Si": 6, "O_O_bonds": 0}, "structure_from_the_learned_potentials": {"cell_angstrom": [10.5, 10.5, 29.0], "elements": "O O O O O Si Si O Si Si Si Si O O O O O O Si O O O Si O Si Si O Si Si O O O O O O Si O O O O Si O O O O Si Si Si O O O Si Si Si O O O O O O O Si O O O Si O O Si Si O O Hf Hf O Hf Hf O Hf O O O O O Hf O O O O Hf O O Hf Hf Hf Hf Hf O Hf O O Hf Hf O O O O O O O O Hf O O Hf O Hf O O O O O Hf O O Hf O O O O O Hf O O O O Hf O Hf O O O Hf O O O O Po O Al O Al Po Al O Po O O O O O O Al O Po O", "tags": "1110001010101101001111000100110001011100111010110101001111011100011100002121211222111211111221211111222121112222222222212111111221222111211212221111111111111111111111", "positions_angstrom": [[7.384, 0.842, 9.66], [1.283, 7.744, 9.775], [10.238, 8.611, 12.454], [3.056, 2.138, 5.259], [9.836, 2.84, 7.551], [6.588, 8.017, 8.508], [9.387, 7.245, 12.217], [6.633, 6.939, 7.304], [2.762, 8.216, 9.308], [5.746, 5.693, 6.816], [6.744, 4.096, 12.473], [9.728, 3.36, 5.997], [9.295, 9.862, 10.473], [3.18, 7.479, 15.919], [7.892, 8.933, 8.354], [2.967, 0.61, 10.884], [4.562, 0.267, 6.426], [6.863, 2.815, 7.491], [6.535, 6.943, 11.485], [1.867, 2.869, 11.286], [7.276, 2.735, 11.708], [6.385, 7.381, 9.954], [1.737, 2.535, 6.092], [1.404, 1.349, 7.168], [3.181, 6.99, 6.672], [0.586, 6.277, 10.004], [0.522, 5.616, 8.5], [4.098, 9.515, 7.292], [9.817, 10.114, 11.993], [4.007, 9.661, 12.858], [2.936, 9.624, 8.444], [5.341, 8.984, 8.182], [10.031, 4.957, 6.122], [0.633, 0.561, 12.012], [1.696, 6.51, 6.27], [1.53, 1.356, 10.935], [3.634, 8.282, 10.651], [2.621, 7.44, 13.0], [3.284, 7.019, 8.306], [5.412, 4.876, 8.177], [4.052, 0.593, 12.096], [0.654, 1.472, 9.604], [6.857, 5.368, 11.495], [1.871, 3.975, 6.861], [5.168, 3.948, 12.784], [6.883, 3.196, 5.897], [1.293, 4.068, 12.191], [3.882, 3.36, 13.516], [3.531, 8.483, 6.17], [2.552, 4.276, 13.261], [0.426, 2.668, 5.136], [3.836, 8.157, 12.245], [5.512, 3.273, 8.292], [0.095, 1.511, 8.124], [9.664, 6.595, 10.741], [7.808, 7.72, 12.14], [1.296, 5.332, 11.134], [10.478, 3.669, 13.0], [6.562, 4.777, 5.767], [5.548, 0.747, 11.511], [8.743, 0.26, 13.001], [8.479, 10.24, 9.141], [9.449, 0.382, 8.026], [4.343, 6.039, 6.091], [8.344, 2.953, 5.289], [6.495, 1.738, 10.663], [5.557, 2.744, 9.797], [5.25, 7.35, 12.386], [0.892, 5.282, 6.962], [4.426, 1.811, 6.05], [4.299, 2.592, 7.473], [5.72, 2.302, 5.201], [7.456, 1.756, 23.434], [0.72, 2.548, 19.751], [2.203, 0.613, 23.853], [0.856, 8.555, 19.42], [3.956, 1.763, 23.433], [5.382, 9.541, 20.147], [9.118, 2.361, 17.4], [2.2, 5.867, 23.861], [0.453, 3.016, 21.854], [9.203, 8.306, 23.802], [6.19, 6.732, 19.823], [7.164, 7.149, 14.901], [3.914, 3.393, 19.629], [5.708, 0.613, 23.856], [4.106, 3.438, 15.137], [3.584, 2.556, 17.778], [2.541, 1.678, 19.924], [7.169, 2.197, 19.889], [9.33, 9.31, 20.136], [0.451, 5.542, 22.046], [3.951, 7.017, 23.431], [0.957, 10.46, 16.516], [9.204, 9.674, 22.324], [6.552, 5.107, 18.576], [8.207, 7.179, 20.138], [7.365, 5.542, 16.872], [8.485, 5.622, 15.27], [1.972, 7.035, 18.5], [9.201, 5.865, 23.864], [0.452, 1.759, 23.434], [5.705, 9.678, 22.328], [5.198, 1.657, 19.751], [5.703, 5.869, 23.86], [2.3, 9.574, 20.305], [7.508, 8.339, 18.621], [2.079, 4.194, 20.142], [7.456, 0.291, 22.036], [5.703, 3.055, 23.808], [9.204, 3.051, 23.816], [2.202, 9.68, 22.324], [2.2, 8.308, 23.797], [0.452, 8.268, 21.844], [7.454, 7.014, 23.433], [0.452, 0.295, 22.038], [9.203, 4.424, 22.341], [7.463, 3.014, 21.855], [5.699, 8.309, 23.803], [5.135, 0.062, 17.602], [3.954, 8.269, 21.844], [4.436, 5.132, 18.35], [0.452, 5.721, 17.977], [8.303, 5.255, 19.681], [7.608, 1.726, 15.884], [3.827, 0.176, 19.36], [10.139, 6.905, 19.413], [7.458, 8.263, 21.846], [3.952, 5.541, 22.048], [9.321, 3.718, 15.794], [3.957, 0.295, 22.04], [5.703, 4.429, 22.338], [2.205, 3.054, 23.808], [7.339, 3.193, 18.21], [10.491, 3.821, 18.274], [0.434, 1.378, 18.011], [0.451, 7.016, 23.43], [7.81, 0.689, 18.297], [3.941, 9.476, 16.362], [9.202, 0.608, 23.854], [9.218, 2.172, 19.883], [7.455, 5.541, 22.047], [2.2, 4.427, 22.337], [3.955, 3.016, 21.851], [7.606, 4.285, 13.825], [2.219, 5.118, 16.858], [5.735, 9.942, 15.309], [9.004, 2.324, 14.196], [10.354, 9.26, 17.811], [5.763, 8.24, 19.038], [3.711, 1.798, 13.118], [3.45, 6.473, 17.574], [7.453, 9.057, 14.525], [8.689, 9.615, 18.374], [2.522, 9.782, 17.854], [2.453, 3.046, 16.257], [4.595, 7.91, 17.79], [8.022, 9.598, 16.422], [10.142, 6.352, 16.312], [5.828, 3.979, 20.253], [9.647, 6.416, 13.571], [2.746, 0.558, 15.723], [6.733, 0.398, 16.747], [0.929, 8.936, 15.154], [1.49, 7.082, 14.728], [10.203, 1.311, 15.617]]}, "structure_after_r2SCAN": {"cell_angstrom": [10.5, 10.5, 29.0], "elements": "O O O O O Si Si O Si Si Si Si O O O O O O Si O O O Si O Si Si O Si Si O O O O O O Si O O O O Si O O O O Si Si Si O O O Si Si Si O O O O O O O Si O O O Si O O Si Si O O Hf Hf O Hf Hf O Hf O O O O O Hf O O O O Hf O O Hf Hf Hf Hf Hf O Hf O O Hf Hf O O O O O O O O Hf O O Hf O Hf O O O O O Hf O O Hf O O O O O Hf O O O O Hf O Hf O O O Hf O O O O Po O Al O Al Po Al O Po O O O O O O Al O Po O", "tags": "1110001010101101001111000100110001011100111010110101001111011100011100002121211222111211111221211111222121112222222222212111111221222111211212221111111111111111111111", "positions_angstrom": [[7.401, 0.83, 9.646], [1.314, 7.756, 9.782], [10.329, 8.607, 12.403], [3.056, 2.138, 5.259], [9.836, 2.84, 7.551], [6.588, 8.017, 8.508], [9.469, 7.246, 12.169], [6.633, 6.939, 7.304], [2.789, 8.22, 9.305], [5.746, 5.693, 6.816], [6.85, 4.092, 12.426], [9.728, 3.36, 5.997], [9.343, 9.87, 10.45], [3.326, 7.46, 15.804], [7.892, 8.933, 8.354], [3.05, 0.63, 10.824], [4.562, 0.267, 6.426], [6.863, 2.815, 7.491], [6.614, 6.963, 11.478], [1.957, 2.889, 11.217], [7.375, 2.741, 11.642], [6.412, 7.378, 9.95], [1.737, 2.535, 6.092], [1.404, 1.349, 7.168], [3.181, 6.99, 6.672], [0.629, 6.284, 9.983], [0.522, 5.616, 8.5], [4.098, 9.515, 7.292], [9.912, 10.114, 11.951], [4.034, 9.672, 12.822], [2.936, 9.624, 8.444], [5.341, 8.984, 8.182], [10.031, 4.957, 6.122], [0.732, 0.56, 11.973], [1.696, 6.51, 6.27], [1.608, 1.374, 10.886], [3.702, 8.282, 10.618], [2.715, 7.407, 12.949], [3.284, 7.019, 8.306], [5.412, 4.876, 8.177], [4.104, 0.604, 12.065], [0.667, 1.493, 9.6], [6.96, 5.394, 11.489], [1.871, 3.975, 6.861], [5.27, 3.935, 12.698], [6.883, 3.196, 5.897], [1.396, 4.078, 12.141], [3.984, 3.379, 13.452], [3.531, 8.483, 6.17], [2.664, 4.306, 13.192], [0.426, 2.668, 5.136], [3.908, 8.163, 12.209], [5.512, 3.273, 8.292], [0.095, 1.511, 8.124], [9.702, 6.588, 10.697], [7.9, 7.752, 12.087], [1.361, 5.348, 11.099], [10.613, 3.639, 12.978], [6.562, 4.777, 5.767], [5.623, 0.756, 11.533], [8.86, 0.255, 12.978], [8.494, 10.23, 9.136], [9.449, 0.382, 8.026], [4.343, 6.039, 6.091], [8.344, 2.953, 5.289], [6.536, 1.744, 10.644], [5.568, 2.737, 9.797], [5.344, 7.4, 12.38], [0.892, 5.282, 6.962], [4.426, 1.811, 6.05], [4.299, 2.592, 7.473], [5.72, 2.302, 5.201], [7.688, 1.656, 23.32], [0.944, 2.47, 19.646], [2.435, 0.512, 23.739], [1.054, 8.508, 19.301], [4.187, 1.663, 23.32], [5.62, 9.462, 20.034], [9.312, 2.329, 17.337], [2.432, 5.766, 23.747], [0.684, 2.916, 21.741], [9.435, 8.206, 23.689], [6.403, 6.662, 19.711], [7.359, 7.174, 14.792], [4.115, 3.327, 19.521], [5.94, 0.512, 23.743], [4.23, 3.456, 15.059], [3.742, 2.55, 17.658], [2.75, 1.587, 19.809], [7.354, 2.139, 19.78], [9.534, 9.237, 20.007], [0.682, 5.441, 21.933], [4.183, 6.916, 23.317], [1.127, 10.427, 16.414], [9.436, 9.574, 22.21], [6.719, 5.042, 18.447], [8.413, 7.119, 20.008], [7.39, 5.499, 16.696], [8.61, 5.611, 15.195], [2.147, 6.99, 18.362], [9.433, 5.764, 23.75], [0.684, 1.659, 23.32], [5.936, 9.577, 22.214], [5.391, 1.591, 19.623], [5.935, 5.768, 23.746], [2.531, 9.468, 20.196], [7.709, 8.268, 18.486], [2.285, 4.113, 20.026], [7.687, 0.191, 21.922], [5.934, 2.954, 23.694], [9.436, 2.951, 23.702], [2.434, 9.58, 22.211], [2.432, 8.207, 23.683], [0.684, 8.167, 21.73], [7.686, 6.913, 23.319], [0.684, 0.194, 21.924], [9.434, 4.323, 22.228], [7.694, 2.914, 21.741], [5.931, 8.208, 23.689], [5.316, 0.01, 17.505], [4.186, 8.168, 21.731], [4.594, 5.089, 18.25], [0.619, 5.668, 17.903], [8.522, 5.223, 19.442], [7.77, 1.679, 15.781], [4.04, 0.084, 19.276], [10.374, 6.842, 19.364], [7.69, 8.163, 21.733], [4.184, 5.44, 21.934], [9.449, 3.709, 15.734], [4.188, 0.194, 21.927], [5.935, 4.328, 22.225], [2.437, 2.954, 23.694], [7.519, 3.133, 18.089], [10.803, 3.722, 18.101], [0.596, 1.264, 17.949], [0.683, 6.915, 23.316], [8.008, 0.635, 18.209], [4.111, 9.452, 16.252], [9.434, 0.507, 23.74], [9.412, 2.205, 19.725], [7.687, 5.44, 21.933], [2.432, 4.327, 22.223], [4.187, 2.916, 21.738], [7.715, 4.245, 13.773], [2.376, 5.103, 16.701], [5.889, 9.925, 15.194], [9.138, 2.321, 14.165], [10.536, 9.171, 17.679], [5.967, 8.162, 18.922], [3.752, 1.822, 13.066], [3.631, 6.442, 17.464], [7.605, 9.08, 14.442], [8.884, 9.549, 18.239], [2.692, 9.735, 17.745], [2.605, 3.062, 16.179], [4.779, 7.87, 17.686], [8.193, 9.577, 16.32], [10.259, 6.307, 16.271], [6.05, 3.903, 20.133], [9.761, 6.386, 13.489], [2.906, 0.509, 15.621], [6.901, 0.371, 16.665], [1.047, 8.9, 15.049], [1.628, 7.061, 14.671], [10.4, 1.325, 15.535]]}, "run_times": ["melt and quench of 2 cells with the learned potential PET-MAD, 64 runs (166 atoms): 2,505 to 5,119 s each on 4 vCPUs (AMD EPYC, Intel Xeon).", "r²SCAN relaxation, 127 runs (166 atoms): 404 to 3,787 s each on 16 vCPUs (AMD EPYC, Intel Xeon).", "HSE06 single point, 4 runs (166 atoms): 652 to 1,815 s each on 16 vCPUs (AMD EPYC, Intel Xeon)."]}